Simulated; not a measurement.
{"formula": "Ca2Au6In", "space_group": "P-3m1", "property": "relaxed structure and formation energy", "method": {"name": "r²SCAN", "program": "dft", "known_error": "On alloys and other crystals with few anions or none in our tests, it missed measured formation enthalpies by 0.05 eV per atom and volumes by 1.5% on average. Its competing phases and elements may have used any of our builds. Put on one zero, their energies agreed within 0.13 meV per atom in nine of ten, but about one magnetic run in fifty ended in another state."}, "notes": ["A learned potential took the relaxation's first steps, and DFT finished it. No distortion of lower symmetry was looked for, except any that an order of spins or orbitals brings, so the crystal may be unstable against one.", "The values with spin–orbit coupling rest on a further run, with no atom moved. All the others leave it out.", "The hull is built from a list of measured and predicted phases of these elements, in the same method. Most of those were relaxed by a learned potential and then loosely by DFT, which in a few left the potential's cell as it was.", "In our tests the cohesive energies of 22 transition metals missed by 0.4 eV per atom on average, and a compound carries its elements' errors in proportion.", "The states at the Fermi level are averaged over about 0.1 eV.", "The formation energy is relative to fcc Ca, fcc Au and tetragonal In.", "Our list of phases has no other structure of this formula, so none was compared."], "values": {"formation_energy_eV_per_atom": -0.578, "energy_above_hull_meV_per_atom": 37, "cohesive_energy_eV_per_atom": 3.59, "band_gap_eV": 0.0, "states_at_fermi_level_per_eV_per_atom": 0.29, "unenhanced_sommerfeld_coefficient_mJ_per_K2_per_mol_of_atoms": 0.68, "density_g_per_cm3": 11.8, "volume_Å3_per_atom": 21.52, "magnetic_order": "none", "formation_energy_with_spin_orbit_eV_per_atom": -0.575, "band_gap_with_spin_orbit_eV": 0.0, "states_at_fermi_level_with_spin_orbit_per_eV_per_atom": 0.3, "dimensions_of_bonding": 3, "is_polar": false, "nearest_neighbours_Å": {"Au–In": 2.73, "Ca–Au": 3.21}, "neighbours": {"Ca": "12 Au (3 at 3.21, 6 at 3.27 and 3 at 3.33 Å)", "Au": "1 In at 2.73 Å, 4 Au (2 at 2.79 and 2 at 2.83 Å) and 4 Ca (1 at 3.21, 2 at 3.27 and 1 at 3.33 Å)", "In": "6 Au at 2.73 Å [octahedron, angles 79 to 101°]"}, "shortest_distances_of_other_pairs_Å": {"Ca–In": 3.73}, "lowest_mixture_of_other_formulas": [{"formula": "Ca4Au10In3", "space_group": "Cmce", "share_of_atoms": 0.556, "formation_energy_eV_per_atom": -0.668, "structure_is_from": "the Materials Project"}, {"formula": "Ca2Au7", "space_group": "Cmcm", "share_of_atoms": 0.353, "formation_energy_eV_per_atom": -0.571, "structure_is_by_analogy": true}, {"formula": "CaAu5In", "space_group": "I-4m2", "share_of_atoms": 0.091, "formation_energy_eV_per_atom": -0.465, "structure_is_by_analogy": true}], "energy_above_that_mixture_meV_per_atom": 37}, "structure": {"cell": {"a": 6.264, "c": 5.701}, "sites": [["Ca", "2d", "1/3", "2/3", 0.1637], ["Au", "6i", 0.185, 0.815, 0.6756], ["In", "1a", 0, 0, 0]], "relaxed_in": "r²SCAN", "before_relaxation": {"source": "a calculated one from the Alexandria database", "space_group": "P-3m1", "cell": {"a": 6.285, "c": 5.823}, "sites": [["Ca", "2d", "1/3", "2/3", 0.1644], ["Au", "6i", 0.1839, 0.8161, 0.6767], ["In", "1a", 0, 0, 0]]}}, "notes_on_the_results": {"notes": ["No lower state came from starting with parallel spins."]}, "run_times": {"relaxation_and_ground_state": ["The learned potential PET-MAD, first guess at the structure, which DFT may not use (9 atoms): 12 s on 4 vCPUs (AMD EPYC).", "r²SCAN single point, 5 runs (9 atoms): from 11 s (4×4×4 k-mesh, spin-polarised) to 28 s (576 k-points) on 4 vCPUs (AMD EPYC), summing to 86 s.", "r²SCAN relaxation (9 atoms, 243 k-points, 5 steps): 8 s on 16 vCPUs (AMD EPYC).", "r²SCAN single point with band energies (9 atoms, 336 k-points, bands at 142 k-points): 12 s on 16 vCPUs (AMD EPYC).", "r²SCAN single point with density of states (9 atoms, 5×5×5 k-mesh, 10×10×10 k-mesh for the density of states): 18 s on 4 vCPUs (AMD EPYC).", "r²SCAN+SOC single point with density of states (9 atoms, 5×5×5 k-mesh, 10×10×10 k-mesh for the density of states): 31 s on 16 vCPUs (AMD EPYC).", "Together these used 21 vCPU-minutes."]}}